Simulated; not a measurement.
{"reaction": "[Zr(O₂)(OH)₂(H₂O)₂] + H₂O₂ ⇌ [Zr(O₂)₂(H₂O)₄]", "what": "Exchange of hydroxide, oxide or water for H₂O₂, to give Zr(IV) with 2 × peroxide, at a net charge of 0", "ligand": {"name": "peroxide", "as_a_neutral_molecule": "H₂O₂", "SMILES_without_its_movable_protons,_and_with_its_donors_numbered": "[O-:1][O-:2]"}, "about": "An equilibrium in water at 25 °C and infinite dilution, of the sort that decides what wet etches, cleans and polishes dissolve and keep in solution. A complex here has one central atom, and is given in its lowest form found, with whatever number of bound waters that has. Ions and ligands are crossed to fill series, so many of these species would really precipitate, polymerise or react further, or form too slowly to be seen, and none of that is considered.", "series": ["Exchange of hydroxide, oxide or water for H₂O₂, to give M(IV) with 2 × peroxide, at a net charge of 0", "Exchange of hydroxide, oxide or water for L, with a charge of 0, to give Zr(IV) with 2 × L, at a net charge of 0", "Exchange of hydroxide, oxide or water for H₂O₂, to give Zr(IV) with n × peroxide, at a net charge of 0", "Exchange of hydroxide, oxide or water for H₂O₂, to give Zr(IV) with 2 × peroxide, at a net charge of q"], "method": {"solvent": "There are two models of the water, both inside a continuum. The fuller one gives each solute 12 explicit outer waters, beyond any that are bound to its centre. The other has no outer waters. The continuum has no hydrogen bonds, and hydrates small or highly charged ions too weakly, so without outer waters a reaction that neutralises charge is often too favourable by many powers of ten.", "structures": "The learned potential OrbMol-v2, with a cheap continuum and corrections from DFT, searched the number of bound waters, the donors, the protons' places, the shape and the conformation. The lowest forms were then relaxed in B3LYP-D4 by PySCF, in C-PCM water with SMD's radii, with def2-SVP on H to F, def2-TZVP on heavier atoms (less the main groups' f functions), and diffuse functions on N, chalcogens and halogens. They were ranked by their free energy in ωB97M-V, the main method, less 8 kJ/mol for each bound water, which is our estimate of its gain from outer waters. The lowest was given outer waters, as were any close second and any likely form with one or two more bound waters, which may last only among outer ones. The lowest of those was then taken, by that method and the potential's vibrations, or by DFT's own where those were in doubt. It's used in every method. The model with no outer waters uses the form from which that cluster was begun, which needn't be its own lowest. Except under its clusters, a species is described below as it is with no outer waters.", "outer_waters": "The learned potential searched about 250 arrangements of the outer waters on that form, and B3LYP-D4 relaxed the whole of the likeliest cluster in which the solute keeps its protons and ligands. Its vibrations are from one-sided differences of DFT's forces, less the potential's estimate of their anharmonic error. A solute X has the chemical potential of X(H₂O)₁₂, less that of (H₂O)₁₂ at a twelfth of the liquid's concentration. One minimum so stands for the liquid's many arrangements. Bound waters may come off as it relaxes, which leaves more than 12 outer ones, and those further ones are subtracted at water's own chemical potential. The solute's conformation isn't searched again among the waters, so it may keep an inner hydrogen bond that they would really open. A free ligand, or an ion with only water's ligands, usually has the mean of two or three independent searches. Any CCSD(T) value with outer waters is ωB97M-V's, plus what CCSD(T) changes in the reaction without them, in which each proton is for this counted as H₃O⁺ less H₂O. There is none if a species has another form among the waters.", "free_energies": "All methods share the terms for nuclear motion: a rigid rotor with B3LYP-D4's unscaled harmonic vibrations, from differences of its forces, with Grimme's free-rotor entropy for modes under about 100 cm⁻¹. Small imaginary wavenumbers, which waters' nearly free turns often give, count as real. The terms include the spin's multiplicity and the symmetry number, which for a complex and its clusters is that of its donors on the nearest ideal polyhedron, halved if it's chiral and its ligand isn't. A linear complex has the whole molecule's, if that is larger. Other forms, conformers and orbital degeneracy aren't counted. Solutes are at 1 mol/L, and water is the pure liquid.", "stand_ins": "So it searched again, with a closed-shell element standing in for the centre, for the outer waters of [Zr(O₂)(OH)₂(H₂O)₂], and for the outer waters of [Zr(O₂)₂(H₂O)₄]. DFT relaxed both results with the real element, and the second was taken if it was clearly lower or a new form.", "energies": "Final energies are single points by PySCF, in the def2-TZVPD basis with density fitting, in SMD's continuum of water at 25 °C, with SMD18's radii for Br and I and at least 2 Å for each metal. Elements past Kr have def2's scalar-relativistic core potentials, and there is no other relativity, no spin–orbit coupling and no counterpoise correction. The second continuum is C-PCM, with 1.2 times the van der Waals radii (1.32 Å for H, and at least 2.4 Å for metals) and no surface tensions. The values in a vacuum are on the same structures. There most ions with two or more negative charges don't bind their last electrons, which only the basis holds in. CCSD(T) is a composite estimate of its basis limit in a vacuum, with ωB97M-V's solvation energy added: Hartree–Fock in quadruple zeta, MP2's correlation extrapolated from triple and quadruple zeta (both by PySCF), and Psi4's DLPNO-CCSD(T) less its local MP2 in triple zeta, with its normal cut-offs, but for a tight one on pairs and looser ones on triples. The bases are jun-cc-pV(n+d)Z for H, B to F and Al to Cl, cc-pwCVnZ for the d block, and aug-cc-pwCVnZ less its highest diffuse shell for the heavier p block, with core potentials from Cu on. The d block's outer cores and the heavier p block's d shells are correlated, and other cores are frozen. On 14 small reactions of ours, the local approximation was 0.014 eV (0.6% of their mean size) from canonical CCSD(T) on average, and at most 0.04 eV (3%), and bound every complex a little too weakly. ", "water": "With outer waters, a water molecule's chemical potential is the step from (H₂O)₁₂ to (H₂O)₁₃, by the means of about 16 searches of each. Without them, it's that of one molecule in the continuum, at 55.34 mol/L.", "properties": "Charges, spins and Wiberg's bond orders are of ωB97M-V's orbitals in SMD, in intrinsic atomic orbitals that are built on the free atoms' Hartree–Fock orbitals. The frontier levels are that calculation's too, where the lowest empty one is often a diffuse state, and the dipole is about the centre of mass.", "tests": "Of 464 species that were searched again with twice the starts, 13 came out over 14 kJ/mol lower with outer waters, which is 2.5 powers of ten in a constant, and 13 as much higher. The largest fall was 25 kJ/mol. Of 925 searches of outer waters on ions that had several, 1 ended over 25 kJ/mol above their middle one, or the lower of two. Such a stray is left out, but wouldn't be noticed in a complex with a ligand, which nearly always has only one. In 189 reactions with no outer waters, ωB97M-V/def2-QZVPPD was 2.9 kJ/mol from the main method on average (4.2% of their free energies' mean size). In 189 reactions with no outer waters, ωB97M-V by Psi4 was 0.9 kJ/mol from the main method on average (1.3% of their free energies' mean size).", "runs": "The runs below include those on rival forms, whose warnings needn't apply to the forms that are used."}, "results": [{"model": "with 12 outer waters", "equation": "[Zr(O₂)(OH)₂(H₂O)₂] + H₂O₂ ⇌ [Zr(O₂)₂(H₂O)₄]", "known_error": "We found too few measured constants of this sort to check it. As a rough guide, this is the check of our binding constants. Against 553 binding constants that were measured, or follow from measured constants, ωB97M-V's values with 12 outer waters were 2.5 powers of ten off on average (50% of their mean size), with a mean error of +1.8.", "scatter": "Independent searches of one solute's outer waters scatter by about 6 kJ/mol, which here is a standard deviation of about 1.5 in the value.", "log₁₀ K of exchange": {"ωB97M-V": 12.0, "PBE0-D3(BJ)": 9.6, "r²SCAN-D4": 11.9, "CCSD(T)": 14.1}, "agreement": "The 4 methods agree in sign, and span 4.5, or 38% of ωB97M-V's value. They share the structures and the model of the water, whose errors aren't in that spread."}, {"model": "with no outer waters", "equation": "[Zr(O₂)(OH)₂(H₂O)₂] + H₂O₂ ⇌ [Zr(O₂)₂(H₂O)₄]", "known_error": "We found too few measured constants of this sort to check it. As a rough guide, this is the check of our binding constants. Against 553 binding constants that were measured, or follow from measured constants, ωB97M-V's values with no outer waters were 9.3 powers of ten off on average (185% of their mean size), with a mean error of +9.3.", "log₁₀ K of exchange": {"ωB97M-V": 1.4, "PBE0-D3(BJ)": -0.3, "r²SCAN-D4": 2.4, "LC-ωPBE-D3(BJ)": -0.1, "CCSD(T)": 3.5}, "agreement": "The 5 methods differ in sign, and span 3.8, or 271% of ωB97M-V's value. They share the structures and the model of the water, whose errors aren't in that spread.", "in_another_continuum": {"ωB97M-V in C-PCM": -1.3}}], "free_energy's_parts_kJ_per_mol": {"ωB97M-V energy in a vacuum": 81.9, "ωB97M-V SMD solvation": -144.4, "B3LYP-D4 nuclear motion, with spin and symmetry": 54.7, "total with no outer waters": -7.8, "ωB97M-V change to the model with outer waters": -60.6, "total with 12 outer waters": -68.4}, "species": [{"species": "[Zr(O₂)(OH)₂(H₂O)₂]", "spin": "singlet", "coordination_number": 6, "shape": "irregular, and nearest to trigonal prismatic", "opposite_each_other": ["H₂O and H₂O"], "bonds_to_the_centre": [{"donor": "O of O₂", "B3LYP-D4_lengths_Å": [2.031, 2.032], "ωB97M-V_bond_orders": [0.71, 0.71]}, {"donor": "OH", "B3LYP-D4_lengths_Å": [2.012, 2.012], "ωB97M-V_bond_orders": [0.81, 0.81]}, {"donor": "H₂O", "B3LYP-D4_lengths_Å": [2.314, 2.315], "ωB97M-V_bond_orders": [0.3, 0.3]}], "ωB97M-V_charges_e": {"Zr": 1.74, "O₂": -1.11, "H₂O, on average": 0.18, "OH, on average": -0.49}, "most_positive_proton": {"on": "O", "ωB97M-V_charge_e": 0.439, "B3LYP-D4_bond_length_Å": 0.971}, "ωB97M-V_levels_eV": {"highest filled": -9.027, "lowest empty": 0.571}, "ωB97M-V_dipole_D": 15.88, "ωB97M-V_SMD_solvation_energy_kJ_per_mol": -215.8, "CCSD_T1_diagnostic": 0.0197, "B3LYP-D4_zero_point_energy_kJ_per_mol": 201.0, "symmetry_number": 1.0, "searched": {"relaxations by the learned potential": 396, "constitutions ranked by DFT": 59, "forms that DFT began to relax": 11}, "other_forms": [{"form": "[Zr(HO₂)(OH)₃(H₂O)₂]", "spin": "singlet", "shape": "octahedral", "donors": {"O of HO₂": 1, "H₂O": 2, "OH": 3}, "the_ligands'_movable_protons_are_on": {"O": 1}, "free_energy_above_it_with_no_outer_waters_kJ_per_mol": {"ωB97M-V": 13.3, "PBE0-D3(BJ)": 19.3, "r²SCAN-D4": 17.6, "LC-ωPBE-D3(BJ)": 15.4}}, {"form": "[Zr(HO₂)(OH)₃(H₂O)]", "spin": "singlet", "shape": "octahedral", "donors": {"OH of HO₂": 1, "O of HO₂": 1, "OH": 3, "H₂O": 1}, "the_ligands'_movable_protons_are_on": {"O, bound to the centre": 1}, "free_energy_above_it_with_no_outer_waters_kJ_per_mol": {"ωB97M-V": 7.0, "PBE0-D3(BJ)": 10.7, "r²SCAN-D4": 12.2, "LC-ωPBE-D3(BJ)": 7.4}}], "forms_compared_with_outer_waters": {"about": "Each is from its own search, and as DFT left it. Their free energies are by ωB97M-V and the learned potential's vibrations, and are unsure by about 10 kJ/mol. ", "forms": [{"form": "[Zr(O₂)(OH)₂(H₂O)₂]", "spin": "singlet", "shape": "trigonal prismatic", "donors": {"O of O₂": 2, "H₂O": 2, "OH": 2}, "free_energy_kJ_per_mol": 0}, {"form": "[Zr(HO₂)(OH)₃(H₂O)₂]", "spin": "singlet", "shape": "octahedral", "donors": {"O of HO₂": 1, "H₂O": 2, "OH": 3}, "the_ligands'_movable_protons_are_on": {"O": 1}, "free_energy_kJ_per_mol": 1}]}, "its_clusters_with_outer_waters": [{"hydrogen_bonds_given_to_the_outer_waters": 6, "hydrogen_bonds_taken_from_them": 6, "ωB97M-V_charge_on_them_e": 0.01, "B3LYP-D4_bonds_to_the_centre_Å": {"O of O₂": [2.038, 2.047], "OH": [2.04, 2.054], "H₂O": [2.24, 2.275]}, "ωB97M-V_chemical_potential_less_that_with_no_outer_waters_kJ_per_mol": -8.0}]}, {"species": "H₂O₂", "spin": "singlet", "the_ligands'_movable_protons_are_on": {"O": 2}, "most_positive_proton": {"on": "O", "ωB97M-V_charge_e": 0.427, "B3LYP-D4_bond_length_Å": 0.975}, "ωB97M-V_most_negative_donor's_charge_e": -0.43, "ωB97M-V_levels_eV": {"highest filled": -11.226, "lowest empty": 1.436}, "ωB97M-V_dipole_D": 2.77, "ωB97M-V_SMD_solvation_energy_kJ_per_mol": -37.8, "CCSD_T1_diagnostic": 0.012, "B3LYP-D4_zero_point_energy_kJ_per_mol": 68.7, "symmetry_number": 2, "searched": {"relaxations by the learned potential": 88, "constitutions ranked by DFT": 1, "forms that DFT began to relax": 1}, "its_clusters_with_outer_waters": [{"hydrogen_bonds_given_to_the_outer_waters": 2, "hydrogen_bonds_taken_from_them": 3, "ωB97M-V_charge_on_them_e": 0.06, "ωB97M-V_chemical_potential_less_that_with_no_outer_waters_kJ_per_mol": 17.4}, {"hydrogen_bonds_given_to_the_outer_waters": 2, "hydrogen_bonds_taken_from_them": 3, "ωB97M-V_charge_on_them_e": 0.05, "ωB97M-V_chemical_potential_less_that_with_no_outer_waters_kJ_per_mol": 14.0}, {"hydrogen_bonds_given_to_the_outer_waters": 2, "hydrogen_bonds_taken_from_them": 3, "ωB97M-V_charge_on_them_e": 0.04, "ωB97M-V_chemical_potential_less_that_with_no_outer_waters_kJ_per_mol": 11.1}]}, {"species": "[Zr(O₂)₂(H₂O)₄]", "spin": "singlet", "coordination_number": 8, "shape": "distorted dodecahedral", "bonds_to_the_centre": [{"donor": "O of O₂", "B3LYP-D4_lengths_Å": [2.053, 2.056, 2.06, 2.061], "ωB97M-V_bond_orders": [0.66, 0.66, 0.65, 0.65]}, {"donor": "H₂O", "B3LYP-D4_lengths_Å": [2.331, 2.333, 2.352, 2.357], "ωB97M-V_bond_orders": [0.29, 0.29, 0.28, 0.27]}], "ωB97M-V_charges_e": {"Zr": 1.63, "O₂, on average": -1.16, "H₂O, on average": 0.17}, "most_positive_proton": {"on": "O", "ωB97M-V_charge_e": 0.438, "B3LYP-D4_bond_length_Å": 0.971}, "ωB97M-V_levels_eV": {"highest filled": -8.452, "lowest empty": 0.555}, "ωB97M-V_dipole_D": 24.13, "ωB97M-V_SMD_solvation_energy_kJ_per_mol": -398.0, "CCSD_T1_diagnostic": 0.0196, "B3LYP-D4_zero_point_energy_kJ_per_mol": 283.0, "symmetry_number": 1.0, "searched": {"relaxations by the learned potential": 528, "constitutions ranked by DFT": 96, "forms that DFT began to relax": 15}, "other_forms": [{"form": "[Zr(HO₂)(O₂)(OH)(H₂O)₃]", "spin": "singlet", "shape": "dodecahedral", "donors": {"O of HO₂": 1, "OH of HO₂": 1, "O of O₂": 2, "H₂O": 3, "OH": 1}, "the_ligands'_movable_protons_are_on": {"O, bound to the centre": 1}, "free_energy_above_it_with_no_outer_waters_kJ_per_mol": {"ωB97M-V": 1.2, "PBE0-D3(BJ)": 2.2, "r²SCAN-D4": 3.4, "LC-ωPBE-D3(BJ)": 1.3}}, {"form": "[Zr(HO₂)(O₂)(OH)(H₂O)₂]", "spin": "singlet", "shape": "pentagonal bipyramidal", "donors": {"O of HO₂": 1, "OH of HO₂": 1, "O of O₂": 2, "H₂O": 2, "OH": 1}, "the_ligands'_movable_protons_are_on": {"O, bound to the centre": 1}, "free_energy_above_it_with_no_outer_waters_kJ_per_mol": {"ωB97M-V": 4.7, "PBE0-D3(BJ)": -0.7, "r²SCAN-D4": 5.8, "LC-ωPBE-D3(BJ)": 0.5}}], "B3LYP-D4_harmonic_wavenumbers_cm⁻¹": "49 83 98 107 116 123 133 134 154 166 171 180 191 196 217 265 273 303 314 342 349 389 420 461 472 494 513 527 554 577 608 867 883 1564 1569 1577 1587 3747 3748 3749 3750 3824 3824 3824 3825", "B3LYP-D4_atoms_Å": "Zr 0.000 0.000 0.000; O 1.257 1.617 0.135; O 1.882 0.520 -0.659; O -0.911 -0.112 -1.840; O -1.557 0.924 -0.981; O -1.623 -1.540 0.742; O -0.968 1.201 1.750; O 0.944 -0.959 1.929; O 0.821 -2.048 -0.751; H -1.526 -1.895 1.640; H -2.545 -1.242 0.671; H -0.361 1.546 2.425; H -1.684 0.760 2.237; H 1.150 -0.354 2.661; H 1.735 -1.509 1.808; H 1.717 -2.298 -0.474; H 0.263 -2.825 -0.582", "forms_compared_with_outer_waters": {"about": "Each is from its own search, and as DFT left it. Their free energies are by ωB97M-V and the learned potential's vibrations, and are unsure by about 10 kJ/mol. ", "forms": [{"form": "[Zr(O₂)₂(H₂O)₄]", "spin": "singlet", "shape": "dodecahedral", "donors": {"O of O₂": 4, "H₂O": 4}, "free_energy_kJ_per_mol": 0}, {"form": "[Zr(HO₂)(O₂)(OH)(H₂O)₃]", "spin": "singlet", "shape": "dodecahedral", "donors": {"O of HO₂": 1, "OH of HO₂": 1, "O of O₂": 2, "H₂O": 3, "OH": 1}, "the_ligands'_movable_protons_are_on": {"O, bound to the centre": 1}, "free_energy_kJ_per_mol": 18}]}, "its_clusters_with_outer_waters": [{"hydrogen_bonds_given_to_the_outer_waters": 8, "hydrogen_bonds_taken_from_them": 6, "ωB97M-V_charge_on_them_e": 0.1, "B3LYP-D4_bonds_to_the_centre_Å": {"O of O₂": [2.081, 2.085, 2.088, 2.104], "H₂O": [2.285, 2.288, 2.296, 2.316]}, "ωB97M-V_chemical_potential_less_that_with_no_outer_waters_kJ_per_mol": -54.5}], "the_first_cluster's_B3LYP-D4_atoms_Å": "Zr 0.000 0.000 0.000; O 1.467 1.480 -0.138; O 1.824 0.331 -0.994; O -1.095 -0.067 -1.769; O -1.503 1.094 -0.944; O -1.754 -1.203 0.845; O -0.583 1.440 1.690; O 1.003 -0.946 1.861; O 0.555 -2.101 -0.708; H -1.667 -1.637 1.727; H -2.636 -0.773 0.782; H 0.064 1.492 2.429; H -1.486 1.407 2.096; H 1.310 -0.294 2.540; H 1.748 -1.570 1.657; H 1.363 -2.476 -0.297; H -0.140 -2.824 -0.725; O 2.849 -2.569 0.826; H 3.515 -1.886 0.545; H 3.337 -3.297 1.237; O 1.735 1.195 -3.551; H 1.771 0.880 -2.609; H 2.639 1.483 -3.747; O 3.425 1.817 1.640; H 2.712 1.737 0.940; H 3.789 2.709 1.544; O -1.079 -2.350 3.212; H -1.520 -1.705 3.822; H -0.227 -1.942 2.953; O 4.220 -0.433 -0.068; H 3.357 -0.160 -0.487; H 4.317 0.226 0.645; O 1.536 1.166 3.430; H 2.329 1.521 2.953; H 1.716 1.223 4.380; O -3.086 1.336 2.733; H -3.543 1.085 1.894; H -3.462 2.189 3.001; O -3.786 0.511 0.260; H -3.019 0.802 -0.317; H -4.535 0.322 -0.323; O -1.351 -3.940 -0.867; H -2.019 -3.333 -1.268; H -1.663 -4.131 0.048; O -2.946 -2.003 -2.038; H -2.302 -1.248 -1.939; H -3.048 -2.123 -2.994; O -2.031 -4.538 1.767; H -2.985 -4.605 1.919; H -1.736 -3.788 2.331; O -2.448 -0.521 4.690; H -1.924 -0.038 5.347; H -2.709 0.157 4.023"}], "run_times": ["a search by a learned potential (OrbMol-v2, with a cheap continuum), with single points by B3LYP-D4 in C-PCM water in PySCF, 4 runs (3 to 23 atoms): 18 to 431 s each on 8 vCPUs (AMD EPYC, Intel Xeon).", "relaxation of the likeliest forms by B3LYP-D4 in C-PCM water, in PySCF, 6 runs (13 to 20 atoms): 62 to 686 s each on 8 vCPUs (AMD EPYC, Intel Xeon).", "a search by a learned potential (OrbMol-v2, with a cheap continuum), with single points and forces by B3LYP-D4 in C-PCM water in PySCF, 4 runs (22 to 23 atoms): 476 to 624 s each on 8 vCPUs (AMD EPYC).", "relaxation of the likeliest forms by B3LYP-D4 in C-PCM water, in PySCF, 2 runs (3 to 4 atoms): 17 to 22 s each on 4 vCPUs (AMD EPYC).", "vibrations by B3LYP-D4 in C-PCM water, in PySCF, 2 runs (3 to 4 atoms): 5 to 9 s each on 4 vCPUs (AMD EPYC).", "def2-TZVPD single points in PySCF, in four functionals in SMD water, and in ωB97M-V also in C-PCM and a vacuum, 17 runs (3 to 20 atoms): 11 to 789 s each on 4 vCPUs (AMD EPYC, Intel Xeon).", "vibrations by B3LYP-D4 in C-PCM water, in PySCF, 6 runs (13 to 17 atoms): 166 to 319 s each on 16 vCPUs (AMD EPYC, Intel Xeon).", "a search for forms with more bound waters by a learned potential (OrbMol-v2, with a cheap continuum), with single points by B3LYP-D4 in C-PCM water in PySCF (22 atoms): 145 s on 8 vCPUs (AMD EPYC).", "a search of outer waters by a learned potential (OrbMol-v2, with a cheap continuum), 7 runs (40 to 53 atoms): 629 to 1,071 s each on 32 vCPUs (AMD EPYC).", "relaxation with outer waters by B3LYP-D4 in C-PCM water, in PySCF, 11 runs (40 to 53 atoms): 251 to 1,116 s each on 16 vCPUs (AMD EPYC, Intel Xeon).", "a search of outer waters by a learned potential (OrbMol-v2, with a cheap continuum), with a closed-shell stand-in for the centre, 4 runs (49 to 53 atoms): 1,074 to 1,427 s each on 32 vCPUs (AMD EPYC).", "def2-TZVPD single points in PySCF, in three functionals in SMD water, 4 runs (49 to 53 atoms): 1,074 to 1,750 s each on 16 vCPUs (AMD EPYC, Intel Xeon).", "vibrations with outer waters by B3LYP-D4 in C-PCM water, in PySCF, 7 runs (40 to 53 atoms): 796 to 2,121 s each on 32 vCPUs (AMD EPYC, Intel Xeon).", "def2-TZVPD single points in PySCF, in three functionals in SMD water, 3 runs (40 atoms): 822 to 1,223 s each on 8 vCPUs (AMD EPYC)."]}